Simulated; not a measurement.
{"material": "Hf0.5Zr0.5O2 with Y on 3.12% of the cation sites and H on 1.56% of the anion sites, stress-free", "series": ["Hf0.5Zr0.5O2 with 1 Y on cation sites and 1 X on anion sites, in a cell of 32 formula units, stress-free: the element X changes", "Hf0.5Zr0.5O2 with 1 X on cation sites and 1 H on anion sites, in a cell of 32 formula units, stress-free: the element X changes", "Fluorite oxides with 1 Y on cation sites and 1 H on anion sites, in a cell of 32 formula units, stress-free: the host changes", "Hf0.5Zr0.5O2 with n Y on cation sites and n H on anion sites, in a cell of 32 formula units, stress-free: the number n changes"], "method": "Plane-wave PAW DFT in our DFT code, with static nuclei, in a neutral periodic cell of 32 formula units, Zr16Hf15YO63H. Structures were searched with the learned potential PET-MAD, which also proposed the steps, and relaxed on r²SCAN+rVV10's forces at the k-point (¼, ¼, ¼). Values in r²SCAN, PBEsol and LDA are each relaxed again in that functional, on its own lattice, and HSE06's are single points on the r²SCAN+rVV10 structures. Energies, gaps and charges are taken on four k-points that include Γ, after a search for lower electronic states, which also tries spin in the main method, and in the others if the gap is narrow. A gap is between the last filled and the first empty level there, a defect's included. The smooth cutoff is centred at 570 eV, or 510 eV in HSE06. The cell's edges are free and its angles held. The polar phase's long axis is a, its polar and spacer layers alternate along b, and its polar axis is c. Space groups are those of the pure oxides. The starting state was tested for a plateau by relaxing its atoms further, towards 0.001 eV/Å, and then its cell if they moved, and any fall of over 0.5 meV per formula unit was kept. The reversed states and any minimum on a route weren't tested so. The cations are in one fixed quasi-random arrangement. Coordinations are Hoppe's effective ones, with their weighted bond lengths. The dopants' and vacancies' sites aren't searched again in the reversed state, so it can differ in energy. Uniform reversal is a climbing elastic band on which the rows of anions along c are held in step, as is the ions' net shift along a and b. The atoms are otherwise free. A barrier is its top over the starting state. That top wasn't tested for a second unstable direction, so a lower way may lie beside it. The polarisation is half the charge that a reversal moves along c, by Berry phases. Those phases, and the images' and the reversed state's energies, are at (¼, ¼, ¼). The steepest slope is the field along c at which the band's own path would run downhill throughout. Nothing is relaxed in a field, so it only estimates the intrinsic coercive field. Real films switch by nuclei and moving walls, at lower fields. The free path holds no atoms, and its barrier depends on the cell's size. It was searched with PET-MAD, on which its way between the saddles rests. The other methods have only the saddle that is highest in the main one.", "known_errors": ["The checks against measurements give mean differences, for r²SCAN+rVV10 unless another method is named. Our marks were set beforehand. A value's is in brackets, and changes between compositions or stresses have to be within 50% of their size, with 80% going the right way.", "The polarisation by the tetragonal route, against spontaneous ones inferred from Y-doped HfO2 films: 12% off on 3 values (mark 20%). This met our marks.", "That polarisation, against √3 times the remanent one of (111) HfO2 films with Ce, Y or Zr: 2.1 times as large on 5 values (mark 20%); the changes are 46% off; 2 of 2 go the right way. This missed our marks. A remanent value counts only the part of a film that is polar and switches.", "The steepest slope of a uniform reversal's energy against its polarisation, on the route where it's least, against the coercive fields along c of (111) HfO2 films with Ce, Y or Zr: 7.7 times as large on 5 values (mark 50%). This missed our marks. Films switch by nuclei and moving walls.", "Barriers have no measured values. Other dopants weren't checked, nor the effects of vacancies or strain.", "VASP's r²SCAN+rVV10 differs by 4% on 22 barriers (of 74 meV per formula unit on average).", "In undoped crystals, on 24 barriers (of 106 meV per formula unit on average), the differences from the RPA are 5% for r²SCAN+rVV10, 7% for r²SCAN, 5% for PBEsol, 9% for LDA and 12% for HSE06.", "The free path is searched twice, the second time harder, and the lower sound one is kept. ", "Our DFT code warns that the Berry phases' mesh is coarse, but 2×2×4 k-points changed 15 polarisations by 0.3% at most.", "Another quasi-random arrangement of the dopants changed 48 uniform barriers by 11% on average, and 37 meV per formula unit at most."], "starting_state": {"r²SCAN+rVV10": {"a_b_c_A": [5.255, 5.047, 5.074], "volume_per_cation_site_A3": 33.64, "by_element": {"Y": {"coordination": 6.9, "bond_A": 2.25, "bader_charge_e": 2.23}, "Hf": {"coordination": 6.8, "bond_A": 2.132, "bader_charge_e": 2.73}, "Zr": {"bond_A": 2.145, "bader_charge_e": 2.69}, "O": {"coordination": 3.4, "bond_A": 2.139, "bader_charge_e": -1.36}, "H": {"coordination": 3.0, "bond_A": 2.144, "bader_charge_e": -0.65}}, "mean_anion_shifts_from_fluorite_A": {"tetragonal_along_a": 0.352, "polar_along_c": 0.283, "antipolar_along_c": 0.279}}, "gap_eV": {"r²SCAN+rVV10": 4.55, "HSE06": 5.67}}, "uniform_reversal": {"by the tetragonal structure": {"motion": "The threefold oxygens go back through their fluorite sites, and the same layers end polar.", "barrier_meV_per_formula_unit": {"r²SCAN+rVV10": 57.9, "r²SCAN": 57.0, "PBEsol": 55.0, "LDA": 52.5, "HSE06": 55.6}, "polarisation_uC_per_cm2": {"r²SCAN+rVV10": 51.8, "r²SCAN": 49.9, "PBEsol": 52.4, "LDA": 54.4}, "steepest_slope_as_a_field_there_and_back_MV_per_cm": {"r²SCAN+rVV10": [12.7, 12.8], "r²SCAN": [12.2, 12.4], "PBEsol": [12.2, 12.3], "LDA": [12.1, 12.5]}, "reversed_state's_energy_meV_per_formula_unit": {"r²SCAN+rVV10": 8.0, "r²SCAN": 7.7, "PBEsol": 7.4, "LDA": 7.8}, "r²SCAN+rVV10": {"tetragonal_minimum": "yes", "anions'_mean_travel_against_the_cations_A": 0.565, "effective_charge_of_an_anion_over_that_travel_e": -1.93, "images": {"charge_switched_uC_per_cm2": [0.0, 7.0, 13.8, 21.8, 33.4, 39.6, 51.2, 64.7, 73.5, 82.7, 89.9, 96.7, 103.7], "energy_meV_per_formula_unit": [0.0, 7.1, 23.8, 43.0, 53.5, 52.0, 48.5, 53.9, 57.8, 49.6, 32.2, 15.3, 8.0], "largest_force_left_eV_per_A": 0.07}}, "top": {"r²SCAN+rVV10": {"a_b_c_A": [5.22, 5.076, 5.084], "volume_per_cation_site_A3": 33.68, "by_element": {"Y": {"coordination": 7.4, "bond_A": 2.265, "bader_charge_e": 2.23}, "Hf": {"coordination": 6.3, "bond_A": 2.122, "bader_charge_e": 2.73}, "Zr": {"bond_A": 2.141, "bader_charge_e": 2.69}, "O": {"coordination": 3.2, "bond_A": 2.135, "bader_charge_e": -1.36}, "H": {"coordination": 2.8, "bond_A": 2.132, "bader_charge_e": -0.64}}, "mean_anion_shifts_from_fluorite_A": {"tetragonal_along_a": 0.292, "polar_along_c": -0.109, "antipolar_along_c": -0.078}}, "gap_eV": {"r²SCAN+rVV10": 4.76, "HSE06": 5.8}}}, "with the layers changing roles": {"motion": "The spacer layers turn polar as the polar ones turn into spacers. Halfway is the Pbcn structure, or the tetragonal one where the antipolar shift vanishes.", "barrier_meV_per_formula_unit": {"r²SCAN+rVV10": 100.2, "r²SCAN": 72.1, "PBEsol": 99.6, "HSE06": 57.7}, "HSE06_along_the_band": {"about": "The r²SCAN+rVV10 top is image 8, where the start is 0. HSE06 was run on each inner image whose r²SCAN+rVV10 energy over the start is positive and exceeds 80% of HSE06's at that top, and its highest counts as its top. Its own path wasn't relaxed.", "energy_by_image_meV_per_formula_unit": {"2": 35.1, "3": 54.1, "4": 48.6, "5": 39.4, "6": 31.9, "7": 40.5, "8": 52.4, "9": 57.7, "10": 41.4}}, "another_way": "In r²SCAN+rVV10 this band keeps an antipolar shift halfway, as the Pbcn structure does. A second band to the same state, begun by the tetragonal structure, has a barrier of 60.9 meV per formula unit. So this route's other values aren't for the lowest way to that state.", "polarisation_uC_per_cm2": {"r²SCAN+rVV10": 52.3, "r²SCAN": 50.3, "PBEsol": 52.8, "LDA": 55.1}, "steepest_slope_as_a_field_there_and_back_MV_per_cm": {"r²SCAN+rVV10": [17.1, 15.6], "r²SCAN": [14.2, 12.4], "PBEsol": [16.8, 15.3]}, "reversed_state's_energy_meV_per_formula_unit": {"r²SCAN+rVV10": 10.7, "r²SCAN": 10.3, "PBEsol": 10.1, "LDA": 11.2}, "no_field": "In LDA the band takes another way, or is too irregular for one.", "antipolar_shift_near_halfway_A": {"r²SCAN+rVV10": 0.37, "r²SCAN": 0.38, "PBEsol": 0.37, "LDA": 0.01}, "r²SCAN+rVV10": {"anions'_mean_travel_against_the_cations_A": 0.565, "effective_charge_of_an_anion_over_that_travel_e": -1.94, "images": {"charge_switched_uC_per_cm2": [0.0, 10.7, 22.1, 33.4, 45.0, 48.4, 51.8, 55.7, 60.2, 71.5, 82.5, 94.1, 104.6], "energy_meV_per_formula_unit": [0.0, 15.1, 53.7, 87.1, 99.1, 98.1, 97.0, 98.5, 100.3, 90.1, 60.2, 24.6, 10.7], "largest_force_left_eV_per_A": 0.05}}, "top": {"r²SCAN+rVV10": {"a_b_c_A": [5.554, 5.025, 5.153], "volume_per_cation_site_A3": 35.96, "by_element": {"Y": {"coordination": 6.3, "bond_A": 2.243, "bader_charge_e": 2.24}, "Hf": {"coordination": 5.8, "bond_A": 2.081, "bader_charge_e": 2.73}, "Zr": {"coordination": 5.7, "bond_A": 2.096, "bader_charge_e": 2.7}, "O": {"coordination": 2.9, "bond_A": 2.091, "bader_charge_e": -1.36}, "H": {"coordination": 2.9, "bond_A": 2.119, "bader_charge_e": -0.65}}, "mean_anion_shifts_from_fluorite_A": {"tetragonal_along_a": 0.492, "polar_along_c": -0.048, "antipolar_along_c": 0.315}}, "gap_eV": {"r²SCAN+rVV10": 4.92, "HSE06": 6.03}}}, "across the cation planes": {"motion": "The threefold oxygens go on through a plane of cations, by the Pbcm structure. That moves charge the opposite way to the other two routes.", "barrier_meV_per_formula_unit": {"r²SCAN+rVV10": 144.6, "r²SCAN": 157.5, "PBEsol": 147.6, "LDA": 142.6, "HSE06": 176.8}, "polarisation_uC_per_cm2": {"r²SCAN+rVV10": 66.7, "r²SCAN": 68.0, "PBEsol": 66.5, "LDA": 66.4}, "steepest_slope_as_a_field_there_and_back_MV_per_cm": {"r²SCAN+rVV10": [15.1, 15.1], "r²SCAN": [16.0, 15.9], "PBEsol": [16.8, 16.3], "LDA": [18.0, 17.1]}, "reversed_state's_energy_meV_per_formula_unit": {"r²SCAN+rVV10": 0.9, "r²SCAN": 0.8, "PBEsol": 0.6, "LDA": 0.6}, "r²SCAN+rVV10": {"anions'_mean_travel_against_the_cations_A": 0.702, "effective_charge_of_an_anion_over_that_travel_e": -1.99, "images": {"charge_switched_uC_per_cm2": [0.0, 8.4, 19.3, 33.7, 49.7, 66.6, 83.5, 99.6, 113.9, 124.9, 133.3], "energy_meV_per_formula_unit": [0.0, 9.5, 38.9, 84.5, 127.0, 144.5, 127.2, 85.1, 39.8, 10.4, 0.9], "largest_force_left_eV_per_A": 0.04}}, "top": {"r²SCAN+rVV10": {"a_b_c_A": [5.285, 4.998, 4.972], "volume_per_cation_site_A3": 32.83, "by_element": {"Y": {"coordination": 6.8, "bond_A": 2.252, "bader_charge_e": 2.21}, "Hf": {"coordination": 6.1, "bond_A": 2.109, "bader_charge_e": 2.71}, "Zr": {"coordination": 6.1, "bond_A": 2.126, "bader_charge_e": 2.67}, "O": {"coordination": 3.0, "bond_A": 2.107, "bader_charge_e": -1.35}, "H": {"coordination": 2.1, "bond_A": 2.09, "bader_charge_e": -0.66}}, "mean_anion_shifts_from_fluorite_A": {"tetragonal_along_a": 0.37, "polar_along_c": 0.621, "antipolar_along_c": 0.621}}, "gap_eV": {"r²SCAN+rVV10": 4.68, "HSE06": 5.69}}}}, "easiest_uniform_route": {"r²SCAN+rVV10": "by the tetragonal structure", "HSE06": "by the tetragonal structure", "note": "r²SCAN+rVV10 counts the second band with the layers changing roles. The other methods have only the first bands."}, "lowest_free_path_found": {"search": "PET-MAD relaxed 14 paths, towards 3 reversed states. The one that was kept, by its r²SCAN+rVV10 top, began as the route by the tetragonal structure, taken as a moving front. It has 2 high summits in PET-MAD, of which r²SCAN+rVV10 refined 1. No path began from the second, lower band with the layers changing roles, which might have led to a lower one.", "barrier_meV_per_formula_unit": {"r²SCAN+rVV10": 55.6, "r²SCAN": 55.0, "PBEsol": 52.7, "LDA": 49.2, "HSE06": 53.4}, "note": "Its rows of oxygen are in step at its top, as at a saddle of uniform reversal, though a single atom can lead the motion there. That top is lower than the bands above found.", "r²SCAN+rVV10": {"barrier_eV_per_cell": 1.78, "rows_of_oxygen_at_the_top": {"under a fifth of the way": 0, "on their way": 8, "over four fifths of the way": 0}}, "top": {"r²SCAN+rVV10": {"a_b_c_A": [5.217, 5.076, 5.084], "volume_per_cation_site_A3": 33.66, "by_element": {"Y": {"coordination": 7.6, "bond_A": 2.274, "bader_charge_e": 2.23}, "Hf": {"bond_A": 2.124, "bader_charge_e": 2.73}, "Zr": {"coordination": 6.5, "bond_A": 2.141, "bader_charge_e": 2.69}, "O": {"coordination": 3.2, "bond_A": 2.137, "bader_charge_e": -1.36}, "H": {"coordination": 2.8, "bond_A": 2.13, "bader_charge_e": -0.64}}, "mean_anion_shifts_from_fluorite_A": {"tetragonal_along_a": 0.291, "polar_along_c": -0.101, "antipolar_along_c": -0.076}}, "gap_eV": {"r²SCAN+rVV10": 4.75, "HSE06": 5.82}}}, "changes": {"from": "Hf0.5Zr0.5O2, stress-free", "the barrier to uniform reversal by the tetragonal structure, in meV per formula unit": {"r²SCAN+rVV10": -4.3, "r²SCAN": -4.1, "PBEsol": -4.2, "LDA": -4.4, "HSE06": -3.8, "methods_agree_on_the_sign": "yes"}, "the barrier to uniform reversal with the layers changing roles, in meV per formula unit": {"r²SCAN+rVV10": 1.9, "r²SCAN": 2.0, "PBEsol": 2.3, "HSE06": 3.4, "methods_agree_on_the_sign": "too close to tell among these, but there is no value in LDA"}, "the barrier to uniform reversal across the cation planes, in meV per formula unit": {"r²SCAN": -4.3, "PBEsol": -4.8, "LDA": -5.7, "HSE06": -4.7, "methods_agree_on_the_sign": "yes"}, "the barrier on the lowest free path found, in meV per formula unit": {"methods_agree_on_the_sign": "too close to tell", "note": "The two paths lead to different reversed states, by different routes, which the methods can rank differently. The two paths differ in kind, as only one has its rows in step at its top."}, "the polarisation that reverses by the tetragonal structure, in μC/cm²": {"r²SCAN+rVV10": -2.0, "r²SCAN": -2.1, "PBEsol": -2.1, "LDA": -2.3, "methods_agree_on_the_sign": "yes"}, "the polarisation that reverses across the cation planes, in μC/cm²": {"r²SCAN+rVV10": -0.6, "r²SCAN": -0.5, "PBEsol": -0.5, "LDA": -0.3, "methods_agree_on_the_sign": "too close to tell"}}, "r²SCAN+rVV10_structure_at_the_top_by_the_tetragonal_structure": {"cell_A": [[10.439, 0.0, 0.0], [0.0, 10.152, 0.0], [0.0, 0.0, 10.168]], "fractional_positions": {"Y": "0.9994 0.0038 0.0230", "Hf": "0.9947 0.0030 0.5250; 0.0050 0.2499 0.7741; 0.9954 0.4985 0.5224; 0.0070 0.7468 0.2761; 0.2444 0.2483 0.5265; 0.2447 0.7503 0.5276; 0.5042 0.2473 0.2773; 0.5089 0.2500 0.7772; 0.4913 0.5037 0.0298; 0.4926 0.5040 0.5280; 0.5060 0.7459 0.2799; 0.7516 0.0074 0.7702; 0.7432 0.2438 0.0278; 0.7461 0.2489 0.5234; 0.7395 0.7425 0.0317", "Zr": "0.0059 0.2453 0.2738; 0.9962 0.5038 0.0251; 0.0058 0.7449 0.7688; 0.2531 0.0008 0.2743; 0.2562 0.0069 0.7768; 0.2455 0.2503 0.0236; 0.2550 0.5039 0.2777; 0.2573 0.5056 0.7773; 0.2428 0.7501 0.0273; 0.4943 0.0039 0.0279; 0.4923 0.0049 0.5255; 0.5103 0.7490 0.7771; 0.7559 0.0011 0.2732; 0.7551 0.4992 0.2753; 0.7565 0.5027 0.7758; 0.7478 0.7481 0.5243", "O": "0.1485 0.1234 0.1491; 0.1010 0.1172 0.3970; 0.1472 0.1155 0.6421; 0.1116 0.1305 0.8897; 0.0891 0.3647 0.1338; 0.1590 0.3655 0.3859; 0.0908 0.3617 0.6319; 0.1583 0.3732 0.8861; 0.1461 0.6156 0.1465; 0.1023 0.6182 0.3981; 0.1475 0.6195 0.6478; 0.1033 0.6242 0.8973; 0.1000 0.8599 0.1438; 0.1590 0.8643 0.3870; 0.0911 0.8627 0.6305; 0.1530 0.8703 0.8846; 0.3969 0.1358 0.1480; 0.3511 0.1340 0.3976; 0.3974 0.1377 0.6480; 0.3574 0.1334 0.8985; 0.3396 0.3918 0.1311; 0.4112 0.3888 0.3818; 0.3393 0.3911 0.6297; 0.4116 0.3871 0.8828; 0.3958 0.6359 0.1499; 0.3527 0.6341 0.4000; 0.3992 0.6362 0.6485; 0.3546 0.6322 0.9004; 0.3419 0.8917 0.1291; 0.4093 0.8871 0.3815; 0.3403 0.8901 0.6313; 0.4112 0.8870 0.8814; 0.6437 0.1133 0.1441; 0.6017 0.1162 0.3940; 0.6472 0.1229 0.6448; 0.6038 0.1160 0.8934; 0.5884 0.3597 0.1317; 0.6591 0.3598 0.3821; 0.5913 0.3683 0.6347; 0.6632 0.3603 0.8820; 0.6422 0.6134 0.1506; 0.6022 0.6161 0.4000; 0.6488 0.6226 0.6494; 0.6037 0.6167 0.9014; 0.5889 0.8583 0.1325; 0.6589 0.8605 0.3820; 0.5940 0.8713 0.6366; 0.6717 0.8633 0.8837; 0.8871 0.1391 0.1540; 0.8514 0.1245 0.4042; 0.8977 0.1299 0.6495; 0.8518 0.1313 0.8952; 0.8375 0.3910 0.1253; 0.9073 0.3813 0.3831; 0.8410 0.3853 0.6305; 0.9122 0.3930 0.8767; 0.8953 0.6332 0.1486; 0.8528 0.6265 0.3990; 0.9000 0.6266 0.6455; 0.8535 0.6444 0.8948; 0.8400 0.8831 0.1289; 0.9081 0.8808 0.3859; 0.8448 0.8818 0.6405", "H": "0.9114 0.8909 0.8655"}}, "notes_on_the_results": {"doubts": ["In LDA the band with the layers changing roles settled on another way than in r²SCAN+rVV10, so its top (56.3 meV per formula unit) isn't counted as this route's barrier."]}, "run_times": ["tighter r²SCAN+rVV10 relaxations of the phases in our DFT code, 5 runs (96 atoms): 53 to 80 s each on 8 vCPUs (AMD EPYC 9755).", "one route's r²SCAN+rVV10 relaxations and elastic bands in our DFT code, with starts and steps from PET-MAD, 4 runs (96 atoms): 758 to 1,141 s each on 8 vCPUs (AMD EPYC 9755).", "a search for paths with PET-MAD, and its r²SCAN+rVV10 saddles in our DFT code, 2 runs (96 atoms): 1,089 to 2,146 s each on 16 vCPUs (AMD EPYC 9755).", "r²SCAN+rVV10 single points in our DFT code, with a search for lower electronic states and Bader charges (96 atoms): 1,830 s on 8 vCPUs (AMD EPYC 9755).", "the phases, bands and saddle relaxed again in r²SCAN, in our DFT code, with steps from PET-MAD (96 atoms): 1,829 s on 8 vCPUs (AMD EPYC 9755).", "tighter r²SCAN relaxations of the phases in our DFT code (96 atoms): 346 s on 8 vCPUs (AMD EPYC 9755).", "r²SCAN single points in our DFT code, with a search for lower electronic states (96 atoms): 1,040 s on 8 vCPUs (AMD EPYC 9755).", "the phases, bands and saddle relaxed again in PBEsol, in our DFT code, with steps from PET-MAD (96 atoms): 2,197 s on 8 vCPUs (AMD EPYC 9755).", "tighter PBEsol relaxations of the phases in our DFT code (96 atoms): 203 s on 8 vCPUs (AMD EPYC 9755).", "PBEsol single points in our DFT code, with a search for lower electronic states (96 atoms): 241 s on 8 vCPUs (AMD EPYC 9755).", "the phases, bands and saddle relaxed again in LDA, in our DFT code, with steps from PET-MAD (96 atoms): 3,391 s on 8 vCPUs (AMD EPYC 9755).", "tighter LDA relaxations of the phases in our DFT code (96 atoms): 166 s on 8 vCPUs (AMD EPYC 9755).", "LDA single points in our DFT code, with a search for lower electronic states (96 atoms): 153 s on 8 vCPUs (AMD EPYC 9755).", "HSE06 single points in our DFT code, with a search for lower electronic states, 2 runs (96 atoms): 74 to 95 s each on one H100.", "r²SCAN+rVV10 single points in our DFT code, with a search for lower electronic states and Berry phases (96 atoms): 3,864 s on 8 vCPUs (AMD EPYC 9755).", "r²SCAN single points in our DFT code, with a search for lower electronic states and Berry phases (96 atoms): 2,567 s on 8 vCPUs (AMD EPYC 9755).", "PBEsol single points in our DFT code, with a search for lower electronic states and Berry phases (96 atoms): 674 s on 8 vCPUs (AMD EPYC 9755).", "LDA single points in our DFT code, with a search for lower electronic states and Berry phases (96 atoms): 869 s on 8 vCPUs (AMD EPYC 9755).", "r²SCAN+rVV10 single points in our DFT code, with a search for lower electronic states (96 atoms): 261 s on 8 vCPUs (AMD EPYC 9755)."]}